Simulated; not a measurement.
{"formula": "Sc6PdSb2", "space_group": "P-62m", "property": "Mössbauer parameters", "of": {"nucleus": "121Sb"}, "method": {"name": "r²SCAN", "program": "dft", "known_error": "In our tests its isomer shifts missed 16 measured ones by 0.5 mm/s on average, and its quadrupole couplings missed 83 measured ones of various elements, three of them Sb's, by 10% in the median."}, "notes": ["The parameters are for atoms at rest. Velocities are for the γ ray of 37.13 keV. The coupling is eQVzz, for the ground level's tabulated quadrupole moment Q of −543 mb (Stone, IAEA, INDC(NDS)-0833, 2021).", "The hyperfine field rests on the calculated magnetic order, leaves out its orbital and dipolar parts, and isn't given as a value. At Sb in Pd₂MnSb it was 15% too large (Phys. Rev. C 13, OSTI 7362589).", "The isomer shift is against InSb, from the density at the nucleus by a straight line that is fitted to the measured shifts of 16 sites. In our tests that line put InSb itself at +0.47 mm/s, and not at zero. How well it ranks similar crystals hasn't been tested.", "Spin–orbit coupling is left out, which can move the gradients at and beside Sb. In our tests it moved some heavy elements' by next to nothing, and Bi's in Bi₂Se₃ by over half.", "The gradients are those of the magnetic state, whose order, uneven filling of the orbitals or slight distortion can give a site a gradient or an asymmetry that the structure's symmetry forbids.", "The remaining notes are on the crystal's structure and ground state.", "r²SCAN can give a metal moments that are too large, or that the real one lacks, and can choose the wrong order."], "structure": {"cell": {"a": 7.748, "c": 3.915}, "sites": [["Sc", "3f", 0.4023, 0, 0], ["Sc", "3g", 0.7564, 0, 0.5], ["Pd", "1a", 0, 0, 0], ["Sb", "2d", "1/3", "2/3", 0.5]], "relaxed_in": "r²SCAN", "starting_structure": "a calculated one from the Alexandria database"}, "values": {"sites": {"Sb": {"isomer_shift_mm_per_s": 1.82, "quadrupole_coupling_mm_per_s": 0.46, "Vzz_1e21_V_per_m2": -1.05, "asymmetry": 0, "Vzz_axis": "along c", "contact_hyperfine_field_T": null}}}, "ground_state": {"method": "r²SCAN", "program": "dft", "energy_above_hull_meV_per_atom": 28, "magnetic_order": "ferromagnetic"}, "notes_on_the_results": {"notes": ["At Sb the calculation gives a contact hyperfine field of −2.9 T, counted as positive along the crystal's net spin moment.", "By Löwdin's projections, Sb's valence shell holds 1.57 s and 4.13 p electrons, of which the p orbital along the axis of Vzz holds 1.37 electrons, and the two across it 1.38 each on average. These counts move charge from anions to cations, so they compare only between sites with like neighbours, and to about 0.03 electron. In our tests an imbalance of under 0.2 electron followed the gradient poorly. In a few test crystals an s electron was worth about −19 mm/s of shift, and a p electron +1."]}, "run_times": {"this_property": ["r²SCAN single point with electric field gradients, 2 runs (9 atoms, spin-polarised): 83 s (1,296 k-points) and 95 s (2,541 k-points) on 16 vCPUs (AMD EPYC).", "r²SCAN single point (9 atoms, 624 k-points, spin-polarised): 2.8 min on 4 vCPUs (AMD EPYC).", "Together these used 59 vCPU-minutes."]}}